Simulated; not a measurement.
{"formula": "NbNi5Cu2", "space_group": "I4/mmm", "property": "relaxed structure and formation energy", "method": {"name": "r²SCAN", "program": "dft", "known_error": "On alloys and other crystals with few anions or none in our tests, it missed measured formation enthalpies by 0.05 eV per atom and volumes by 1.5% on average. Its competing phases and elements may have used any of our builds. Put on one zero, their energies agreed within 0.13 meV per atom in nine of ten, but about one magnetic run in fifty ended in another state."}, "notes": ["A learned potential took the relaxation's first steps, and DFT finished it. No distortion of lower symmetry was looked for, except any that an order of spins or orbitals brings, so the crystal may be unstable against one.", "The hull is built from a list of measured and predicted phases of these elements, in the same method. Most of those were relaxed by a learned potential and then loosely by DFT, which in a few left the potential's cell as it was.", "In our tests the cohesive energies of 22 transition metals missed by 0.4 eV per atom on average, and a compound carries its elements' errors in proportion.", "The states at the Fermi level are averaged over about 0.1 eV.", "A label such as Ni1 counts that element's sites, in the structure's order.", "The formation energy is relative to bcc Nb, ferromagnetic fcc Ni and fcc Cu.", "Our list of phases has no other structure of this formula, so none was compared."], "values": {"formation_energy_eV_per_atom": -0.113, "energy_above_hull_meV_per_atom": 28, "cohesive_energy_eV_per_atom": 4.8, "band_gap_eV": 0.0, "states_at_fermi_level_per_eV_per_atom": 0.43, "unenhanced_sommerfeld_coefficient_mJ_per_K2_per_mol_of_atoms": 1.02, "density_g_per_cm3": 9.28, "volume_Å3_per_atom": 11.48, "magnetic_order": "none", "dimensions_of_bonding": 3, "is_polar": false, "nearest_neighbours_Å": {"Ni–Cu": 2.47, "Nb–Ni": 2.54, "Ni–Ni": 2.54}, "neighbours": {"Nb": "12 Ni (8 at 2.54 and 4 at 2.57 Å) [cuboctahedron]", "Ni1": "8 Ni at 2.54 Å and 4 Nb at 2.57 Å [cuboctahedron]", "Ni2": "4 Cu (2 at 2.47 and 2 at 2.51 Å), 2 Nb at 2.54 Å and 6 Ni (2 at 2.54 and 4 at 2.57 Å) [cuboctahedron]", "Cu": "8 Ni (4 at 2.47 and 4 at 2.51 Å) and 4 Cu at 2.57 Å [cuboctahedron]"}, "shortest_distances_of_other_pairs_Å": {"Nb–Cu": 3.5, "Nb–Nb": 3.63}, "lowest_mixture_of_other_formulas": [{"formula": "NbNi3", "space_group": "Pmmn", "share_of_atoms": 0.5, "formation_energy_eV_per_atom": -0.281, "structure_is_from": "the Materials Project"}, {"formula": "Cu", "share_of_atoms": 0.25}, {"formula": "Ni", "share_of_atoms": 0.25}], "energy_above_that_mixture_meV_per_atom": 28}, "structure": {"cell": {"a": 3.635, "c": 13.904}, "sites": [["Nb", "2a", 0, 0, 0], ["Ni", "2b", 0, 0, 0.5], ["Ni", "8g", 0, 0.5, 0.1273], ["Cu", "4e", 0, 0, 0.252]], "relaxed_in": "r²SCAN", "before_relaxation": {"source": "a calculated one from the Alexandria database", "space_group": "I4/mmm", "cell": {"a": 3.671, "c": 14.164}, "sites": [["Nb", "2a", 0, 0, 0], ["Ni", "2b", 0, 0, 0.5], ["Ni", "8g", 0, 0.5, 0.1269], ["Cu", "4e", 0, 0, 0.2522]]}}, "notes_on_the_results": {"notes": ["The relaxed crystal is itself among the listed phases, one from Alexandria.", "No lower state came from starting with parallel spins."]}, "run_times": {"relaxation_and_ground_state": ["The learned potential PET-OMat, first guess at the structure, which DFT may not use (8 atoms): 8 s on 4 vCPUs (AMD EPYC).", "r²SCAN single point, 5 runs (8 atoms): from 6 s (400 k-points, light settings) to 12 s (1,125 k-points) on 4 vCPUs (AMD EPYC), summing to 50 s.", "r²SCAN relaxation (8 atoms, 400 k-points, 5 steps): 12 s on 4 vCPUs (AMD EPYC).", "r²SCAN single point with band energies (8 atoms, 512 k-points, bands at 223 k-points): 23 s on 4 vCPUs (AMD EPYC).", "Together these used 6.2 vCPU-minutes."]}}